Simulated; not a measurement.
{"formula": "NbCoRhZn", "space_group": "F-43m", "property": "altermagnetism and spin splitting", "method": {"name": "r²SCAN", "program": "dft", "known_error": "Its classing of a given order agreed with a second analysis for all 137 antiferromagnets in our tests, so it is as sure as the calculated order and structure."}, "notes": ["The remaining notes are on the crystal's structure and ground state.", "r²SCAN puts the magnetic metals Cr, Fe and Co too low in energy beside many of their compounds, so one that has been made can seem unstable, most of all where that element is among its competing phases.", "r²SCAN can give a metal moments that are too large, or that the real one lacks, and can choose the wrong order."], "caution": "The crystal's structure or ground state is in some doubt; see the notes after the results.", "structure": {"cell": {"a": 6.066}, "sites": [["Nb", "4a", 0, 0, 0], ["Co", "4c", 0.25, 0.25, 0.25], ["Rh", "4d", 0.75, 0.75, 0.75], ["Zn", "4b", 0.5, 0.5, 0.5]], "relaxed_in": "r²SCAN", "starting_structure": "a calculated one from the Alexandria database"}, "values": {"is_altermagnet": false, "largest_spin_moment_within_a_sphere_μB": 1.54}, "ground_state": {"method": "r²SCAN", "program": "dft", "energy_above_hull_meV_per_atom": 25, "magnetic_order": "antiferromagnetic"}, "notes_on_the_results": {"notes": ["In the calculated order, spins are opposed in 2/3 of the Co–Co pairs at 4.29 Å and in none at 6.07 Å. The real crystal's pattern can be another.", "It isn't an altermagnet, since a translation takes one spin's atoms to the other's, which makes the two spins' bands the same at every k-point. None of the orders that were searched is one.", "The remaining notes are on the crystal's structure and ground state.", "The crystal's relaxation moved far from the starting structure.", "The crystal's relaxation began in space group I-4m2 with 4 atoms in the primitive cell, and ended within 0.03 Å of the higher symmetry of space group F-43m."]}}